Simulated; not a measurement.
{"material": "amorphous Ti₀.₇La₀.₃O₁.₅₉N₀.₁₈ on Si", "family": "amorphous insulators on silicon, germanium and other cubic channels", "design": {"channel": "Si", "host": "Ti", "guest": "La", "share": 0.3, "nitrogen": 0.1}, "what": "one periodic stack of amorphous Ti₀.₇La₀.₃O₁.₅₉N₀.₁₈ and Si(001), with two interfaces", "formula": "La12Ti28N8O78Si88", "method": "A stack is periodic, with two abrupt interfaces on Si(001), and has no native oxide, interlayer, hydrogen or fixed charge. The insulator has just enough extra anions to take the electrons of the faces' cut bonds. The insulator was melted and quenched between the faces by the learned potential PET-MAD, with every mass set to 25 u, under restraints that keep the channel whole, its back bonds free of anions, the anions apart and the film unpolarised. Then r²SCAN relaxed it for up to about eight steps at one k-point, with the channel's inner planes held, and lined up the two sides by the potentials at their atoms. The insulator's edges are medians over 6 cells of the glass alone, which PET-MAD quenched and r²SCAN relaxed. They are from PBE0 with 1/ε∞ of exact exchange, in one snapshot of PET-MAD's zero-point and 300 K vibrations. The channel's edges are HSE06's at r²SCAN's lattice, with the valence edge raised as spin–orbit coupling raises r²SCAN's. The code is our DFT code, but for the channel's lattice and spin–orbit shift and the glass's ε∞, which are VASP's.", "check_against_measurements": {"summary": "This method failed its check, against internal photoemission from one group on 12 channels and photoemission from seven groups on silicon. Between channels, a change in the insulator's conduction edge over the channel's valence edge was 0.68 eV off (root mean square), where 0.5 was allowed and predicting no change gives 0.70. A change of insulator was 0.69 eV off for electrons, against 0.64, and 0.87 for holes, against 0.92. Without silica, both were about twice as far off as predicting no change. Against internal photoemission, the conduction edges of insulators other than silica lay 0.5 eV too low on silicon, on average, and 0.5 eV too high on germanium. Barriers for holes were 0.7 eV too high on average, and Al₂O₃'s and HfO₂'s on silicon 0.9 to 2.3 eV too high. Nine of the alloy channels weren't compared, SiGe among them. The channel's gap, which the barrier for electrons subtracts, is unchecked, as are the density, the permittivity and the bonds.", "properties": {}}, "caveats": ["The potential feels no long-range field, and it sets where the ions near the interface end up, and so the interface's dipole. Melting eight pairs again in r²SCAN moved their mean barriers by up to 0.7 eV, and the standard errors leave that out.", "A stack has a gap if r²SCAN gives it over 0.3 eV at its one k-point. The others are averaged in, and the mean is unsound if they are the majority.", "By our own rule, a cell is partly crystallised if its cations' strongest Bragg peak is over half a perfect crystal's. Glassy ones have 0.15 to 0.4 of it, and some lie between.", "The hybrid's gaps of these glasses can miss those of real films by about 2 eV either way. Silica's is 9.9 eV against a measured 8.9 (Afanas'ev and Stesmans, 2000)."], "against_photoemission": "This very pair wasn't compared. In the check's TiO₂ on Si, the barrier for holes is 1.13 eV above one group's measured value. Nitrogen moves the valence edge, and this design may miss by another amount.", "this_stack": {"electron_barrier_ev": 0.493, "hole_barrier_ev": 2.628, "r2scan_gap_at_one_k_point_ev": 0.634}, "mean_of_all_stacks": {"electron_barrier_ev": 0.541, "hole_barrier_ev": 2.58, "percent_with_a_gap": 100.0}, "partly_crystallised": false, "strongest_bragg_peak_of_the_cations": 0.201, "mean_atom_of_the_channel_faces": {"bonds_to_insulator_anions": 2.062, "bonds_to_insulator_cations": 0.062, "bonds_along_the_face": 0.0, "share_with_under_four_bonds": 0.0}, "largest_force_left_ev_angstrom": 0.131, "quench_ps": 14.1, "structure_from_learned_potential": {"lattice_angstrom": [[10.88, 0.0, 0.0], [0.0, 10.88, 0.0], [0.0, 0.0, 29.912]], "sites_fractional": [["Si", 0.0159, 0.0002, 0.4582], ["Si", 0.2261, 0.2169, 0.4488], ["Si", 0.0175, 0.5329, 0.4613], ["Si", 0.2472, 0.7202, 0.4567], ["Si", 0.5315, 0.0112, 0.4591], ["Si", 0.7409, 0.2178, 0.4606], ["Si", 0.5249, 0.5089, 0.451], ["Si", 0.7224, 0.7209, 0.455], ["Si", 0.1168, 0.3759, 0.4135], ["Si", 0.3829, 0.1147, 0.4107], ["Si", 0.134, 0.8676, 0.4125], ["Si", 0.3809, 0.6175, 0.4078], ["Si", 0.6385, 0.3646, 0.4114], ["Si", 0.8758, 0.1123, 0.4118], ["Si", 0.6262, 0.871, 0.4099], ["Si", 0.8754, 0.6242, 0.4112], ["Si", 0.9952, 0.2487, 0.3661], ["Si", 0.2521, 0.9957, 0.3648], ["Si", 0.0009, 0.7508, 0.3654], ["Si", 0.2464, 0.4954, 0.3649], ["Si", 0.5021, 0.2493, 0.3653], ["Si", 0.7498, 0.9965, 0.3641], ["Si", 0.4982, 0.7512, 0.3637], ["Si", 0.7541, 0.4968, 0.3647], ["Si", 0.125, 0.125, 0.3182], ["Si", 0.375, 0.375, 0.3182], ["Si", 0.125, 0.625, 0.3182], ["Si", 0.375, 0.875, 0.3182], ["Si", 0.625, 0.125, 0.3182], ["Si", 0.875, 0.375, 0.3182], ["Si", 0.625, 0.625, 0.3182], ["Si", 0.875, 0.875, 0.3182], ["Si", 0.0, 0.0, 0.2728], ["Si", 0.25, 0.25, 0.2728], ["Si", 0.0, 0.5, 0.2728], ["Si", 0.25, 0.75, 0.2728], ["Si", 0.5, 0.0, 0.2728], ["Si", 0.75, 0.25, 0.2728], ["Si", 0.5, 0.5, 0.2728], ["Si", 0.75, 0.75, 0.2728], ["Si", 0.125, 0.375, 0.2273], ["Si", 0.375, 0.125, 0.2273], ["Si", 0.125, 0.875, 0.2273], ["Si", 0.375, 0.625, 0.2273], ["Si", 0.625, 0.375, 0.2273], ["Si", 0.875, 0.125, 0.2273], ["Si", 0.625, 0.875, 0.2273], ["Si", 0.875, 0.625, 0.2273], ["Si", 0.0, 0.25, 0.1819], ["Si", 0.25, 0.0, 0.1819], ["Si", 0.0, 0.75, 0.1819], ["Si", 0.25, 0.5, 0.1819], ["Si", 0.5, 0.25, 0.1819], ["Si", 0.75, 0.0, 0.1819], ["Si", 0.5, 0.75, 0.1819], ["Si", 0.75, 0.5, 0.1819], ["Si", 0.125, 0.125, 0.1364], ["Si", 0.375, 0.375, 0.1364], ["Si", 0.125, 0.625, 0.1364], ["Si", 0.375, 0.875, 0.1364], ["Si", 0.625, 0.125, 0.1364], ["Si", 0.875, 0.375, 0.1364], ["Si", 0.625, 0.625, 0.1364], ["Si", 0.875, 0.875, 0.1364], ["Si", 0.9937, 0.0076, 0.0926], ["Si", 0.2492, 0.2542, 0.0894], ["Si", 0.9984, 0.5023, 0.0891], ["Si", 0.2422, 0.7558, 0.09], ["Si", 0.4992, 0.0029, 0.0891], ["Si", 0.7484, 0.2522, 0.0884], ["Si", 0.496, 0.5034, 0.093], ["Si", 0.7479, 0.7525, 0.0892], ["Si", 0.1286, 0.3849, 0.0423], ["Si", 0.3721, 0.1259, 0.0428], ["Si", 0.1, 0.8745, 0.0471], ["Si", 0.3731, 0.628, 0.0477], ["Si", 0.6174, 0.3835, 0.0462], ["Si", 0.8809, 0.131, 0.0422], ["Si", 0.6232, 0.88, 0.0422], ["Si", 0.874, 0.6284, 0.0427], ["Si", 0.0305, 0.2376, 0.9965], ["Si", 0.2179, 0.0087, 0.004], ["Si", 0.9673, 0.7657, 0.9889], ["Si", 0.273, 0.4988, 0.996], ["Si", 0.4744, 0.2826, 0.9993], ["Si", 0.7696, 0.9897, 0.998], ["Si", 0.5123, 0.7286, 0.0015], ["Si", 0.7181, 0.5282, 0.9996], ["La", 0.6833, 0.5591, 0.8134], ["La", 0.2183, 0.4732, 0.7169], ["O", 0.0173, 0.1605, 0.7299], ["O", 0.0255, 0.3177, 0.8089], ["O", 0.4904, 0.7068, 0.857], ["O", 0.7709, 0.3444, 0.7807], ["N", 0.2654, 0.2662, 0.5848], ["O", 0.4401, 0.6064, 0.6799], ["O", 0.2374, 0.3417, 0.8762], ["O", 0.9587, 0.5274, 0.5113], ["Ti", 0.6209, 0.1209, 0.9087], ["Ti", 0.2547, 0.7669, 0.9391], ["O", 0.1128, 0.3109, 0.658], ["Ti", 0.62, 0.3851, 0.92], ["O", 0.7964, 0.9143, 0.5886], ["O", 0.8172, 0.4604, 0.587], ["Ti", 0.9138, 0.297, 0.7499], ["O", 0.2452, 0.5735, 0.9493], ["O", 0.8185, 0.1121, 0.7823], ["O", 0.6891, 0.8552, 0.8002], ["O", 0.8115, 0.2613, 0.5066], ["La", 0.1263, 0.127, 0.5496], ["O", 0.1363, 0.129, 0.9829], ["N", 0.5539, 0.1916, 0.7851], ["O", 0.2546, 0.4827, 0.543], ["O", 0.6237, 0.4792, 0.6469], ["O", 0.9565, 0.9189, 0.7903], ["Ti", 0.9818, 0.1924, 0.6604], ["O", 0.1085, 0.9114, 0.7263], ["O", 0.3321, 0.8355, 0.6739], ["O", 0.3096, 0.7454, 0.5065], ["Ti", 0.3275, 0.2098, 0.6447], ["O", 0.9398, 0.6436, 0.7741], ["O", 0.485, 0.3818, 0.5769], ["O", 0.4796, 0.8819, 0.5956], ["O", 0.4748, 0.054, 0.8943], ["O", 0.8712, 0.4851, 0.8435], ["La", 0.6081, 0.1792, 0.6952], ["O", 0.7131, 0.0645, 0.9552], ["N", 0.6215, 0.6361, 0.9785], ["O", 0.6311, 0.1189, 0.4776], ["Ti", 0.6424, 0.8425, 0.733], ["O", 0.7738, 0.7813, 0.5009], ["O", 0.5196, 0.5071, 0.9043], ["O", 0.7183, 0.241, 0.5951], ["O", 0.4805, 0.1536, 0.6311], ["Ti", 0.966, 0.548, 0.5737], ["O", 0.1169, 0.1177, 0.4656], ["O", 0.6118, 0.7741, 0.6745], ["Ti", 0.8816, 0.8451, 0.5411], ["O", 0.6743, 0.2831, 0.8752], ["O", 0.3588, 0.376, 0.9841], ["O", 0.7551, 0.4425, 0.9543], ["Ti", 0.7994, 0.4421, 0.6552], ["O", 0.105, 0.7665, 0.9667], ["O", 0.2847, 0.3198, 0.7818], ["O", 0.2774, 0.2481, 0.4983], ["O", 0.8729, 0.881, 0.8706], ["Ti", 0.8113, 0.9555, 0.8185], ["La", 0.4853, 0.9144, 0.831], ["La", 0.1131, 0.8196, 0.6489], ["O", 0.1347, 0.5826, 0.6027], ["O", 0.682, 0.0238, 0.6523], ["La", 0.133, 0.7825, 0.7963], ["O", 0.943, 0.524, 0.6511], ["O", 0.4561, 0.4326, 0.4896], ["N", 0.952, 0.007, 0.665], ["Ti", 0.4554, 0.7667, 0.6444], ["O", 0.2294, 0.0788, 0.6528], ["O", 0.3248, 0.4134, 0.6474], ["Ti", 0.8117, 0.9158, 0.6539], ["O", 0.7274, 0.65, 0.8862], ["O", 0.3062, 0.0261, 0.5474], ["O", 0.1343, 0.626, 0.4682], ["O", 0.8999, 0.7603, 0.6737], ["N", 0.8464, 0.2878, 0.6852], ["O", 0.8634, 0.882, 0.9748], ["Ti", 0.9397, 0.6241, 0.7068], ["La", 0.2954, 0.1589, 0.9167], ["O", 0.9996, 0.4399, 0.7397], ["Ti", 0.171, 0.3943, 0.6047], ["La", 0.3185, 0.5444, 0.8556], ["Ti", 0.9612, 0.9956, 0.7317], ["O", 0.4918, 0.4431, 0.8156], ["O", 0.245, 0.7651, 0.8816], ["Ti", 0.1804, 0.2644, 0.8263], ["O", 0.497, 0.9398, 0.5052], ["N", 0.4107, 0.6409, 0.5958], ["La", 0.6113, 0.0566, 0.5787], ["O", 0.2121, 0.5788, 0.7844], ["O", 0.5291, 0.958, 0.7377], ["Ti", 0.5669, 0.6854, 0.9112], ["O", 0.6009, 0.676, 0.7538], ["O", 0.9071, 0.6832, 0.9449], ["N", 0.5354, 0.2531, 0.9467], ["O", 0.389, 0.2199, 0.7078], ["Ti", 0.4631, 0.4896, 0.6218], ["O", 0.3127, 0.8904, 0.7909], ["O", 0.2143, 0.1155, 0.8477], ["O", 0.9562, 0.7187, 0.5723], ["Ti", 0.3699, 0.8838, 0.5473], ["Ti", 0.7004, 0.2097, 0.8129], ["Ti", 0.4577, 0.3286, 0.7735], ["Ti", 0.264, 0.648, 0.5655], ["Ti", 0.5895, 0.5668, 0.7047], ["O", 0.9503, 0.1784, 0.5993], ["Ti", 0.7993, 0.7915, 0.9123], ["O", 0.0293, 0.3751, 0.5705], ["O", 0.0888, 0.5604, 0.856], ["O", 0.7901, 0.9218, 0.7219], ["Ti", 0.362, 0.3613, 0.535], ["O", 0.621, 0.6154, 0.4692], ["O", 0.4324, 0.7536, 0.9537], ["La", 0.3103, 0.0096, 0.7249], ["O", 0.1058, 0.6535, 0.702], ["O", 0.6984, 0.0622, 0.8542], ["N", 0.9808, 0.9574, 0.5112], ["O", 0.9969, 0.3017, 0.9499], ["La", 0.9644, 0.4885, 0.9147], ["O", 0.5429, 0.4195, 0.7298], ["O", 0.6412, 0.8438, 0.9168], ["O", 0.7709, 0.5424, 0.707], ["Ti", 0.0027, 0.5078, 0.807], ["O", 0.2697, 0.9478, 0.9571], ["O", 0.2304, 0.8112, 0.5819], ["Ti", 0.846, 0.295, 0.5668]]}, "structure_after_r2scan": {"lattice_angstrom": [[10.88, 0.0, 0.0], [0.0, 10.88, 0.0], [0.0, 0.0, 29.912]], "sites_fractional": [["Si", 0.0204, 0.0042, 0.4563], ["Si", 0.2278, 0.2253, 0.4474], ["Si", 0.0199, 0.5357, 0.4581], ["Si", 0.2457, 0.7255, 0.4565], ["Si", 0.5276, 0.0187, 0.4593], ["Si", 0.7437, 0.2185, 0.4597], ["Si", 0.5343, 0.5052, 0.4515], ["Si", 0.7221, 0.7252, 0.455], ["Si", 0.118, 0.3801, 0.4114], ["Si", 0.3838, 0.1213, 0.4103], ["Si", 0.1373, 0.8711, 0.4116], ["Si", 0.382, 0.6152, 0.4108], ["Si", 0.6447, 0.3661, 0.41], ["Si", 0.8768, 0.1122, 0.4112], ["Si", 0.6213, 0.8731, 0.411], ["Si", 0.8752, 0.629, 0.4107], ["Si", 0.9956, 0.2493, 0.3653], ["Si", 0.2544, 0.9992, 0.3642], ["Si", 0.0028, 0.7531, 0.365], ["Si", 0.2492, 0.4985, 0.3645], ["Si", 0.5049, 0.2519, 0.3647], ["Si", 0.7479, 0.996, 0.3643], ["Si", 0.4966, 0.7493, 0.3644], ["Si", 0.7566, 0.4998, 0.3637], ["Si", 0.125, 0.125, 0.3182], ["Si", 0.375, 0.375, 0.3182], ["Si", 0.125, 0.625, 0.3182], ["Si", 0.375, 0.875, 0.3182], ["Si", 0.625, 0.125, 0.3182], ["Si", 0.875, 0.375, 0.3182], ["Si", 0.625, 0.625, 0.3182], ["Si", 0.875, 0.875, 0.3182], ["Si", 0.0, 0.0, 0.2728], ["Si", 0.25, 0.25, 0.2728], ["Si", 0.0, 0.5, 0.2728], ["Si", 0.25, 0.75, 0.2728], ["Si", 0.5, 0.0, 0.2728], ["Si", 0.75, 0.25, 0.2728], ["Si", 0.5, 0.5, 0.2728], ["Si", 0.75, 0.75, 0.2728], ["Si", 0.125, 0.375, 0.2273], ["Si", 0.375, 0.125, 0.2273], ["Si", 0.125, 0.875, 0.2273], ["Si", 0.375, 0.625, 0.2273], ["Si", 0.625, 0.375, 0.2273], ["Si", 0.875, 0.125, 0.2273], ["Si", 0.625, 0.875, 0.2273], ["Si", 0.875, 0.625, 0.2273], ["Si", 0.0, 0.25, 0.1819], ["Si", 0.25, 0.0, 0.1819], ["Si", 0.0, 0.75, 0.1819], ["Si", 0.25, 0.5, 0.1819], ["Si", 0.5, 0.25, 0.1819], ["Si", 0.75, 0.0, 0.1819], ["Si", 0.5, 0.75, 0.1819], ["Si", 0.75, 0.5, 0.1819], ["Si", 0.125, 0.125, 0.1364], ["Si", 0.375, 0.375, 0.1364], ["Si", 0.125, 0.625, 0.1364], ["Si", 0.375, 0.875, 0.1364], ["Si", 0.625, 0.125, 0.1364], ["Si", 0.875, 0.375, 0.1364], ["Si", 0.625, 0.625, 0.1364], ["Si", 0.875, 0.875, 0.1364], ["Si", 0.9936, 0.008, 0.0921], ["Si", 0.2487, 0.2543, 0.0894], ["Si", 0.9991, 0.5007, 0.0892], ["Si", 0.2416, 0.7558, 0.0899], ["Si", 0.4998, 0.0012, 0.0893], ["Si", 0.7492, 0.25, 0.0882], ["Si", 0.4964, 0.5019, 0.093], ["Si", 0.7489, 0.75, 0.0895], ["Si", 0.1278, 0.3839, 0.0414], ["Si", 0.3697, 0.1226, 0.0434], ["Si", 0.0987, 0.8731, 0.0466], ["Si", 0.3717, 0.6259, 0.0478], ["Si", 0.6143, 0.3774, 0.0461], ["Si", 0.8806, 0.1303, 0.0403], ["Si", 0.6234, 0.8761, 0.0426], ["Si", 0.8718, 0.6223, 0.0428], ["Si", 0.0296, 0.2406, 0.994], ["Si", 0.215, 0.0097, 0.0043], ["Si", 0.9704, 0.757, 0.9906], ["Si", 0.2758, 0.4949, 0.9956], ["Si", 0.4707, 0.2753, 0.9993], ["Si", 0.7702, 0.9816, 0.9983], ["Si", 0.5136, 0.7242, 0.0019], ["Si", 0.7166, 0.5194, 0.0004], ["La", 0.6535, 0.5389, 0.8163], ["La", 0.245, 0.5035, 0.7196], ["O", 0.0027, 0.1766, 0.7332], ["O", 0.0289, 0.3363, 0.8067], ["O", 0.4972, 0.6868, 0.8567], ["O", 0.7738, 0.3321, 0.7817], ["N", 0.26, 0.278, 0.5854], ["O", 0.4475, 0.6056, 0.6837], ["O", 0.2435, 0.3302, 0.8704], ["O", 0.9602, 0.5141, 0.5074], ["Ti", 0.6145, 0.1085, 0.9092], ["Ti", 0.2582, 0.7668, 0.9409], ["O", 0.1116, 0.3021, 0.6602], ["Ti", 0.6206, 0.3698, 0.9216], ["O", 0.8081, 0.9165, 0.5894], ["O", 0.8189, 0.4665, 0.5864], ["Ti", 0.9221, 0.3207, 0.7517], ["O", 0.2567, 0.5718, 0.9486], ["O", 0.8135, 0.093, 0.7846], ["O", 0.7086, 0.8404, 0.8023], ["O", 0.8123, 0.2591, 0.507], ["La", 0.11, 0.1564, 0.5449], ["O", 0.1347, 0.1289, 0.9814], ["N", 0.5525, 0.1839, 0.7837], ["O", 0.2849, 0.5113, 0.527], ["O", 0.626, 0.4652, 0.6501], ["O", 0.9669, 0.9291, 0.7948], ["Ti", 0.9727, 0.202, 0.6617], ["O", 0.1201, 0.9393, 0.7323], ["O", 0.35, 0.8448, 0.6793], ["O", 0.3044, 0.7628, 0.5062], ["Ti", 0.3334, 0.2121, 0.643], ["O", 0.9775, 0.6773, 0.7664], ["O", 0.479, 0.3917, 0.5792], ["O", 0.4755, 0.8894, 0.5963], ["O", 0.4685, 0.0453, 0.8929], ["O", 0.8678, 0.5137, 0.8288], ["La", 0.6247, 0.2249, 0.6792], ["O", 0.7094, 0.0489, 0.9544], ["N", 0.6202, 0.6281, 0.9784], ["O", 0.6334, 0.1212, 0.4764], ["Ti", 0.6558, 0.834, 0.7358], ["O", 0.7713, 0.7932, 0.5003], ["O", 0.5265, 0.491, 0.9013], ["O", 0.7045, 0.2439, 0.5944], ["O", 0.4809, 0.1567, 0.6248], ["Ti", 0.9739, 0.5467, 0.5686], ["O", 0.118, 0.1253, 0.4629], ["O", 0.6174, 0.7749, 0.6756], ["Ti", 0.8872, 0.8497, 0.5395], ["O", 0.677, 0.2747, 0.8753], ["O", 0.3595, 0.3714, 0.9828], ["O", 0.7536, 0.4326, 0.9554], ["Ti", 0.8129, 0.4648, 0.6538], ["O", 0.1066, 0.7592, 0.9659], ["O", 0.2835, 0.2625, 0.7769], ["O", 0.2726, 0.263, 0.4973], ["O", 0.8846, 0.8696, 0.8744], ["Ti", 0.8176, 0.9475, 0.8233], ["La", 0.5035, 0.8958, 0.8335], ["La", 0.1384, 0.8628, 0.6537], ["O", 0.1432, 0.5698, 0.593], ["O", 0.6926, 0.0345, 0.654], ["La", 0.142, 0.8109, 0.8073], ["O", 0.9635, 0.5327, 0.6471], ["O", 0.4864, 0.4125, 0.49], ["N", 0.96, 0.022, 0.6683], ["Ti", 0.4627, 0.7737, 0.646], ["O", 0.2487, 0.0777, 0.6591], ["O", 0.3185, 0.4242, 0.648], ["Ti", 0.8238, 0.9265, 0.6559], ["O", 0.7337, 0.6319, 0.8902], ["O", 0.2774, 0.0324, 0.5511], ["O", 0.1277, 0.6374, 0.4677], ["O", 0.9284, 0.7758, 0.6677], ["N", 0.847, 0.3112, 0.6836], ["O", 0.8621, 0.8715, 0.9752], ["Ti", 0.9669, 0.6426, 0.7018], ["La", 0.2854, 0.1494, 0.9137], ["O", 0.0076, 0.4629, 0.7375], ["Ti", 0.1623, 0.3938, 0.6108], ["La", 0.3102, 0.5403, 0.8608], ["Ti", 0.9641, 0.007, 0.7369], ["O", 0.4542, 0.4326, 0.8111], ["O", 0.2517, 0.7679, 0.8827], ["Ti", 0.1725, 0.2536, 0.8233], ["O", 0.4853, 0.9617, 0.5076], ["N", 0.415, 0.6461, 0.5988], ["La", 0.6207, 0.0441, 0.5777], ["O", 0.2114, 0.5858, 0.7883], ["O", 0.5364, 0.9351, 0.7474], ["Ti", 0.5738, 0.6715, 0.9131], ["O", 0.6107, 0.6704, 0.7563], ["O", 0.9105, 0.6716, 0.9462], ["N", 0.531, 0.2391, 0.9468], ["O", 0.4106, 0.2448, 0.7032], ["Ti", 0.4622, 0.4953, 0.6246], ["O", 0.3215, 0.9082, 0.7966], ["O", 0.1766, 0.1068, 0.8499], ["O", 0.963, 0.7143, 0.5632], ["Ti", 0.3564, 0.8985, 0.5487], ["Ti", 0.7003, 0.1956, 0.8117], ["Ti", 0.4531, 0.3123, 0.7684], ["Ti", 0.2728, 0.6516, 0.5641], ["Ti", 0.6013, 0.5667, 0.7059], ["O", 0.9361, 0.1853, 0.6006], ["Ti", 0.804, 0.7817, 0.9145], ["O", 0.0307, 0.3711, 0.5697], ["O", 0.0823, 0.5712, 0.8581], ["O", 0.8057, 0.9132, 0.7222], ["Ti", 0.3681, 0.3745, 0.5323], ["O", 0.6244, 0.6168, 0.4702], ["O", 0.437, 0.7523, 0.9538], ["La", 0.3356, 0.0278, 0.7327], ["O", 0.1334, 0.6643, 0.6936], ["O", 0.6933, 0.0498, 0.8552], ["N", 0.9829, 0.9656, 0.5099], ["O", 0.9992, 0.307, 0.9473], ["La", 0.9392, 0.4854, 0.906], ["O", 0.5672, 0.4257, 0.7357], ["O", 0.6426, 0.8319, 0.9127], ["O", 0.7849, 0.5728, 0.7012], ["Ti", 0.0148, 0.5384, 0.8017], ["O", 0.2681, 0.9456, 0.9579], ["O", 0.2339, 0.8106, 0.5846], ["Ti", 0.8347, 0.3001, 0.5676]]}, "definitions": "The barrier for holes is the channel's valence edge less the insulator's, and that for electrons is the insulator's conduction edge less the channel's. By our own rule, the glass's valence edge passes over one filled level for every 20 anions, which in oxides usually puts it 0.2 to 0.7 eV under the highest, and with nitrogen can put it further. Its conduction edge passes over up to as many empty levels that are spread over fewer than ten atoms.", "run_times": ["r²SCAN and HSE06 on the channel's crystal in our DFT code (8 atoms): 26 s on 16 vCPUs (Intel Xeon).", "melt, quench and vibrations of the glass with PET-MAD, 6 runs (102 atoms): 1,131 to 2,560 s each on 4 vCPUs (AMD EPYC, Intel Xeon).", "r²SCAN relaxation of the glass in our DFT code, 6 runs (102 atoms): 212 to 563 s each on 16 vCPUs (AMD EPYC, Intel Xeon).", "levels of the glass in our DFT code, once with HSE06 and twice with dielectric-dependent PBE0, 6 runs (102 atoms): 344 to 578 s each on 16 vCPUs (AMD EPYC, Intel Xeon).", "melt and quench of the insulator on the channel with PET-MAD, 10 runs (214 atoms): 973 to 1,450 s each on 16 vCPUs (AMD EPYC, Intel Xeon).", "r²SCAN relaxation of the stack in our DFT code, 10 runs (214 atoms): 121 to 235 s each on 16 vCPUs (AMD EPYC, Intel Xeon)."]}